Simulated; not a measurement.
{"formula": "Ba5As2O2", "space_group": "Ima2", "property": "spin–orbit splittings at the band edges", "method": {"name": "r²SCAN with spin–orbit coupling", "program": "dft", "known_error": "In our tests on 11 semiconductors with no atom heavier than tellurium, r²SCAN's split-off energies were typically 5% under the measured ones (in Carrier and Wei, arXiv:cond-mat/0403409), while its gaps are usually too narrow, and its spin splittings have had only one test against measurement (Sakano et al., arXiv:1205.3005)."}, "notes": ["The bands, and so the gap, were made self-consistent with spin–orbit coupling, with no atom moved.", "Coordinates of k are in the reciprocal axes of the conventional cell.", "The remaining notes are on the crystal's structure and ground state.", "The gap in r²SCAN+rVV10 is typically 20 to 30% too narrow, by our tests."], "structure": {"cell": {"a": 20.949, "b": 7.514, "c": 7.258}, "sites": [["Ba", "4b", 0.25, 0.1224, 0], ["Ba", "8c", 0.0109, 0.2456, 0.1398], ["Ba", "8c", 0.1413, 0.5526, 0.9161], ["As", "8c", 0.1092, 0.5158, 0.3832], ["O", "4a", 0, 0, 0.3949], ["O", "4b", 0.25, 0.0694, 0.3518]], "relaxed_in": "r²SCAN+rVV10", "starting_structure": "a calculated one from the Open Quantum Materials Database"}, "values": {"r²SCAN_gap_without_the_coupling_eV": 1.41, "r²SCAN_gap_with_the_coupling_eV": 1.39, "valence_top_at": "near k = (0.99, 0.07, 0)", "conduction_bottom_at": "Γ", "valence_spin_splitting_meV": 83, "valence_spin_splitting_coefficient_α_eV_Å": 0.93, "conduction_spin_splitting_meV": 0, "conduction_spin_splitting_coefficient_α_eV_Å": 0.08}, "ground_state": {"method": "r²SCAN+rVV10", "program": "dft", "energy_above_hull_meV_per_atom": 21, "magnetic_order": "none"}, "notes_on_the_results": {"notes": ["Without the coupling, neither edge is a threefold level that lies clear of the other bands, so no split-off energy is given.", "Spins at the valence edge: the band's two branches lie 83 meV apart. The edge lies 0.058 Å⁻¹ from the zone-boundary point k = (1, 0, 0), where time reversal makes them meet, and 29 meV higher than the band there. Near that point they part by 2αk, with a linear coefficient α of 0.93 eV Å along [0 1 0] and next to nothing across it. The spins keep mostly to one axis, along [1 0 0]. Their component along it makes up 100% of their squared length, with each direction of k weighted by its splitting squared. Rashba's pattern makes up 51% of the spins' squared length, with the same weights.", "Spins at the conduction edge: the band's two branches lie within 1 meV of each other. Near Γ they part by 2αk, with a linear coefficient α of 0.08 eV Å along [1 0 0], under 0.05 along [0 1 0], and next to nothing at right angles to both. The spins mix Rashba's pattern with Dresselhaus's. Their component along any one axis makes up at most 86% of their squared length, with each direction of k weighted by its splitting squared. Rashba's pattern makes up 85% of the spins' squared length, with the same weights."]}, "run_times": {"this_property": ["r²SCAN single point, 2 runs (18 atoms): 23 s (24 k-points) and 56 s (75 k-points) on 4 vCPUs (AMD EPYC).", "r²SCAN single point with band energies, 3 runs (18 atoms, 24 k-points): from 17 s (bands at 23 k-points) to 23 s (bands at 46 k-points) on 16 vCPUs (AMD EPYC), summing to 57 s.", "r²SCAN+SOC single point with band energies (18 atoms, 24 k-points, with a search for the band edges over many further k-points): 1.8 min on 16 vCPUs (AMD EPYC).", "Together these used 49 vCPU-minutes."]}}